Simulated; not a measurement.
{"formula": "NaSm3SiS7", "space_group": "P6_3", "property": "band gap", "method": {"name": "HSE06, without phonons or spin–orbit coupling", "program": "our DFT code", "known_error": "In our tests on six semiconductors with 4f electrons in the core, HSE06's gap was narrower than the measured one, mostly an edge of absorption, by 0.35 eV on average and by up to 0.6."}, "notes": ["HSE06's band edges were sought on its k-mesh, at points where the ground state's bands lie at or near their edges, and where its own levels pointed to a narrower gap. So a place that symmetry doesn't fix is usually taken from those bands, and is only rough.", "Real 4f levels can lie within the gap, and absorb light below it.", "Coordinates of k are in the reciprocal axes of the conventional cell.", "The remaining notes are on the crystal's structure and ground state.", "Sm is calculated as trivalent, with its 4f electrons held in the core, so their moment and levels are left out. Its PAW file is pslibrary's, regenerated with an added f projector that was set by agreement with VASP."], "structure": {"cell": {"a": 10.157, "c": 5.732}, "sites": [["Na", "2a", 0, 0, 0], ["Sm", "6c", 0.1252, 0.3608, 0.269], ["Si", "2b", "1/3", "2/3", 0.8576], ["S", "2b", "1/3", "2/3", 0.4911], ["S", "6c", 0.0895, 0.2584, 0.7487], ["S", "6c", 0.1131, 0.5904, 0.0039]], "relaxed_in": "r²SCAN", "starting_structure": "a calculated one from the Materials Project"}, "values": {"band_gap_eV": 2.91, "gap_type": "indirect", "valence_top_at": "near k = (0, 0, 0.05)", "conduction_bottom_at": "K", "least_direct_gap_eV": 3.09, "least_direct_gap_at": "near k = (0.33, 0.17, 0)"}, "ground_state": {"method": "r²SCAN", "program": "our DFT code", "energy_above_hull_meV_per_atom": 24, "band_gap_eV": 2.35, "magnetic_order_without_4f_moments": "none"}, "run_times": {"this_property": ["Our DFT code, HSE06 single point with band energies (24 atoms, 36 k-points, bands at 2 k-points): 5.2 min on 16 vCPUs (AMD EPYC)."]}}